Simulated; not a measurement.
{"material": "NbAl₃ on 3C-SiC(001)", "family": "contacts to silicon carbide", "design": {"semiconductor": "3C-SiC", "face": "(001)", "contact": "NbAl3"}, "name": "NbAl₃ on 3C-SiC(001)", "semiconductor": "3C-SiC", "semiconductor_face": "(001)", "contact": "NbAl3", "contact_structure": "D0₂₂", "contact_space_group": "I4/mmm", "spin": "none, so any magnetic order is left out", "terminating_element": null, "segregated_element": null, "method": "Periodic cells of alternating semiconductor and contact, each with two interfaces and its own orientation of the contact, which takes the strain. The learned potential PET-MAD chose each cell's endings and arrangement. Our DFT code then relaxed all but the semiconductor's middle in r²SCAN (PAW, 480 eV). A barrier joins r²SCAN's Fermi level to the bulk's HSE06 band edges through the electrostatic potential in that middle, with spin–orbit coupling in the valence edge. It and the interface energy are means of the cell's two interfaces. The interface energy is against the bulk semiconductor and the strained contact, whose strain energy is the learned potential's, at the chemical potentials given, which are in the middle of any range that is left free, and against the pure element for any added atoms. That with no reservoir has each cell at the potentials that favour it least, of those that the two crystals allow. A relaxation has settled once its forces are under 0.12 eV/Å and the next step promises under 0.03 eV, or once they are under 0.35 eV/Å and two steps have gained under 0.03 eV.", "check_against_measurements": {"summary": "This method failed its comparison with measurements on such contacts. Against 8 published barriers of cleanly laid or reacted contacts on bare 6H-SiC, it was 0.39 eV off (root mean square), and 0.18 eV too high on average. Seven more, on oxygen-covered 3C-SiC, were 0.71 eV too low. Over all 15, the difference between two contacts was 0.51 eV off, which is worse than the 0.41 eV of predicting none, and had the right sign in only 12 of 23 pairs that differ by 0.2 eV or more. Most compounds, and interface energies, are unchecked. The calculated gaps are 0.11 to 0.14 eV under the measured ones in Hara's thesis (Kyoto University). So these values are this method's, and aren't known to be a real contact's.", "properties": {}}, "notes": ["with one cell, the barrier is that of the arrangement found, and another search could give a different one", "every interface is clean and at 0 K; the search lets the outer 3 to 4 Å of each crystal mix, which for a reactive metal can take up most or all of the contact, as that may be only 11 Å thick", "the search is short and can miss the lowest arrangement, and the barriers have no image lowering or band bending", "the k-mesh is shifted to leave out the zone's centre, so states at a band's very edge aren't sampled; a negative barrier means that the Fermi level lies in the band, and its size is rough", "VASP supplied the band edges' small steps from the k-mesh to the true extrema, and the spin–orbit shift"], "electron_barrier_eV": 0.41, "hole_barrier_eV": 1.81, "hse06_band_gap_eV": 2.22, "interface_energy_J_per_m2": 2.45, "interface_energy_with_no_reservoir_J_per_m2": 3.09, "values_are": "means over the cells", "cells_without_a_result": 0, "barrier_standard_error_eV": 0.27, "barrier_standard_error_is": "from the 0.27 eV by which such a contact's cells usually scatter", "chemical_potentials_against_the_elements_eV": {"Si": -0.36, "C": -0.36, "Nb": -0.96, "Al": -0.32}, "cells": [{"contact_face": "(001)", "contact_strains_percent": [1.6, 1.6], "area_angstrom2": 75.8, "formula": "C72Al55Nb15Si80", "electron_barrier_eV": 0.41, "hole_barrier_eV": 1.81, "interface_energy_J_per_m2": 2.45, "k_mesh": [4, 4, 1], "largest_force_eV_per_angstrom": 0.061, "relaxation_settled": true, "thickest_mixed_layer_angstrom": 0.0, "contact_atoms": 70, "contact_atoms_over_3.6_angstrom_from_the_semiconductors": 50, "structure_from_the_learned_potential": {"lattice_angstrom": [[6.157, 6.157, 0.0], [-6.157, 6.157, 0.0], [1.887, -3.739, 36.673]], "species": ["Al", "Al", "Al", "Nb", "Al", "Al", "Nb", "Nb", "Nb", "Nb", "Al", "Al", "Al", "Al", "Al", "Al", "Al", "Al", "Al", "Al", "Si", "Si", "Si", "Si", "Si", "Si", "Si", "Si", "C", "C", "C", "C", "C", "C", "C", "C", "Si", "Si", "Si", "Si", "Si", "Si", "Si", "Si", "C", "C", "C", "C", "C", "C", "C", "C", "Si", "Si", "Si", "Si", "Si", "Si", "Si", "Si", "C", "C", "C", "C", "C", "C", "C", "C", "Si", "Si", "Si", "Si", "Si", "Si", "Si", "Si", "C", "C", "C", "C", "C", "C", "C", "C", "Si", "Si", "Si", "Si", "Si", "Si", "Si", "Si", "C", "C", "C", "C", "C", "C", "C", "C", "Si", "Si", "Si", "Si", "Si", "Si", "Si", "Si", "C", "C", "C", "C", "C", "C", "C", "C", "Si", "Si", "Si", "Si", "Si", "Si", "Si", "Si", "C", "C", "C", "C", "C", "C", "C", "C", "Si", "Si", "Si", "Si", "Si", "Si", "Si", "Si", "C", "C", "C", "C", "C", "C", "C", "C", "Si", "Si", "Si", "Si", "Si", "Si", "Si", "Si", "C", "C", "C", "C", "C", "C", "C", "C", "Si", "Si", "Si", "Si", "Si", "Si", "Si", "Si", "Al", "Al", "Al", "Al", "Al", "Al", "Al", "Al", "Al", "Al", "Nb", "Nb", "Nb", "Nb", "Al", "Al", "Nb", "Al", "Al", "Al", "Al", "Al", "Al", "Al", "Al", "Al", "Al", "Al", "Al", "Al", "Nb", "Nb", "Nb", "Nb", "Nb", "Al", "Al", "Al", "Al", "Al", "Al", "Al", "Al", "Al", "Al", "Al", "Al", "Al", "Al", "Al"], "cartesian_positions_angstrom": [[-1.235, 7.113, -14.657], [1.191, 2.201, -14.653], [-0.02, 10.816, -14.65], [-0.019, 4.662, -14.621], [-2.478, 3.417, -14.618], [2.438, 5.897, -14.619], [4.923, 7.102, -14.612], [1.191, 8.37, -14.61], [-3.702, 5.918, -14.595], [-2.493, 9.553, -14.599], [1.817, 4.065, -12.624], [-1.852, 5.245, -12.616], [1.84, 10.23, -12.626], [4.281, 5.237, -12.617], [-3.099, 7.732, -12.588], [-0.635, 8.92, -12.578], [-5.57, 6.556, -12.57], [3.066, 7.736, -12.553], [-0.662, 2.785, -12.55], [0.62, 6.542, -12.545], [-4.436, 7.659, -10.373], [-1.718, 7.742, -10.378], [1.706, 7.626, -10.342], [4.456, 7.775, -10.345], [1.188, 10.747, -10.313], [-1.193, 10.81, -10.316], [-1.21, 4.647, -10.31], [1.204, 4.596, -10.307], [-1.503, 6.209, -9.276], [1.501, 3.036, -9.275], [1.506, 9.191, -9.271], [4.65, 6.209, -9.27], [-4.587, 6.138, -9.267], [-1.572, 9.263, -9.266], [1.576, 6.125, -9.236], [-1.576, 3.118, -9.235], [-3.054, 6.152, -8.187], [3.053, 3.09, -8.187], [3.105, 6.148, -8.174], [3.051, 9.252, -8.174], [-0.022, 9.212, -8.169], [0.021, 0.032, -8.168], [0.02, 6.185, -8.162], [-0.021, 3.06, -8.161], [-0.001, 10.779, -7.101], [-3.08, 7.699, -7.098], [-0.001, 4.622, -7.093], [3.078, 7.7, -7.091], [-3.082, 4.626, -7.083], [3.081, 4.616, -7.083], [-0.002, 7.702, -7.063], [0.0, 1.542, -7.063], [-4.621, 4.624, -5.993], [-1.538, 10.773, -5.993], [-1.54, 4.618, -5.992], [1.539, 4.622, -5.992], [-1.546, 7.696, -5.988], [-4.613, 7.7, -5.987], [4.612, 7.696, -5.986], [1.543, 7.7, -5.986], [-1.54, 3.08, -4.902], [-1.542, 6.157, -4.902], [-4.618, 6.16, -4.902], [1.541, 3.083, -4.902], [1.539, 6.16, -4.901], [1.54, 9.241, -4.903], [-1.539, 9.236, -4.902], [4.616, 6.155, -4.902], [0.0, 0.0, -3.81], [0.0, 3.079, -3.81], [-3.079, 3.079, -3.81], [-3.079, 6.157, -3.81], [3.079, 3.079, -3.81], [3.079, 6.157, -3.81], [0.0, 6.157, -3.81], [0.0, 9.236, -3.81], [0.0, 1.539, -2.721], [0.0, 4.618, -2.721], [-3.079, 4.618, -2.721], [-3.079, 7.696, -2.721], [3.079, 4.618, -2.721], [3.079, 7.696, -2.721], [0.0, 7.696, -2.721], [0.0, 10.775, -2.721], [1.539, 10.775, -1.633], [1.539, 1.539, -1.633], [4.618, 7.696, -1.633], [-1.539, 4.618, -1.633], [-1.539, 7.696, -1.633], [4.618, 4.618, -1.633], [1.539, 4.618, -1.633], [1.539, 7.696, -1.633], [-4.618, 6.157, -0.544], [1.539, 3.079, -0.544], [-1.539, 3.079, -0.544], [-1.539, 6.157, -0.544], [-1.539, 9.236, -0.544], [4.618, 6.157, -0.544], [1.539, 6.157, -0.544], [1.539, 9.236, -0.544], [-3.079, 3.079, 0.544], [-3.079, 6.157, 0.544], [0.0, 0.0, 0.544], [0.0, 3.079, 0.544], [0.0, 6.157, 0.544], [0.0, 9.236, 0.544], [3.079, 3.079, 0.544], [3.079, 6.157, 0.544], [-3.079, 4.618, 1.633], [-3.079, 7.696, 1.633], [0.0, 1.539, 1.633], [0.0, 4.618, 1.633], [0.0, 7.696, 1.633], [0.0, 10.775, 1.633], [3.079, 4.618, 1.633], [3.079, 7.696, 1.633], [4.618, 7.696, 2.721], [-1.539, 4.618, 2.721], [-4.618, 4.618, 2.721], [1.539, 1.539, 2.721], [1.539, 4.618, 2.721], [1.539, 7.696, 2.721], [-1.539, 7.696, 2.721], [4.618, 4.618, 2.721], [-1.539, 3.079, 3.81], [-1.539, 6.157, 3.81], [-4.618, 6.157, 3.81], [1.539, 3.079, 3.81], [1.539, 6.157, 3.81], [1.539, 9.236, 3.81], [-1.539, 9.236, 3.81], [4.618, 6.157, 3.81], [-0.001, 0.004, 4.896], [0.001, 3.071, 4.896], [-3.076, 3.08, 4.901], [-3.081, 6.152, 4.901], [3.08, 3.077, 4.9], [3.078, 6.155, 4.9], [-0.0, 6.159, 4.895], [0.001, 9.229, 4.895], [0.001, 10.774, 5.972], [-0.001, 4.614, 5.972], [3.084, 7.698, 5.99], [-3.084, 7.691, 5.99], [-0.001, 7.694, 5.998], [3.079, 4.616, 6.002], [-0.0, 1.537, 6.004], [-3.079, 4.616, 6.01], [1.517, 4.634, 7.072], [-1.515, 10.751, 7.072], [1.512, 10.793, 7.078], [-1.511, 4.592, 7.079], [1.552, 7.719, 7.081], [-1.553, 7.666, 7.081], [1.547, 1.56, 7.094], [4.61, 7.668, 7.094], [1.576, 6.19, 8.144], [-1.575, 9.195, 8.145], [-4.594, 6.186, 8.173], [1.491, 9.264, 8.177], [-1.563, 3.042, 8.174], [-1.492, 6.122, 8.18], [1.49, 3.111, 8.182], [4.666, 6.118, 8.184], [3.105, 5.819, 9.215], [3.05, 3.405, 9.215], [-3.049, 5.802, 9.22], [-3.111, 3.422, 9.221], [-0.074, 9.049, 9.249], [0.074, 6.328, 9.251], [-0.043, 2.882, 9.28], [0.044, 0.181, 9.282], [-1.175, 10.13, 11.449], [0.015, 7.689, 11.468], [1.216, 5.256, 11.455], [-1.161, 4.0, 11.476], [-4.951, 5.231, 11.477], [0.015, 1.533, 11.5], [-2.474, 6.472, 11.525], [2.515, 8.906, 11.527], [3.687, 6.444, 11.527], [2.505, 2.777, 11.528], [-1.797, 2.14, 13.504], [-4.318, 7.087, 13.508], [0.653, 9.559, 13.516], [-0.613, 5.821, 13.521], [-1.818, 8.309, 13.521], [1.858, 7.069, 13.522], [3.101, 4.612, 13.529], [-3.059, 4.612, 13.55], [0.644, 3.396, 13.565], [5.554, 5.827, 13.564], [-2.442, 6.464, 15.673], [2.485, 8.918, 15.672], [1.252, 5.229, 15.676], [0.021, 1.534, 15.679], [-1.208, 10.153, 15.676], [-4.903, 5.228, 15.68], [0.021, 7.69, 15.668], [-1.213, 3.996, 15.68], [3.711, 6.457, 15.676], [2.488, 2.768, 15.677], [0.637, 3.381, 17.791], [5.561, 5.844, 17.795], [-1.823, 8.307, 17.79], [-3.057, 4.613, 17.788], [1.868, 7.078, 17.788], [-4.289, 7.076, 17.786], [0.635, 9.538, 17.789], [-0.596, 5.844, 17.791], [-1.827, 2.148, 17.79], [3.099, 4.612, 17.794], [2.486, 2.768, 19.9], [-4.903, 5.228, 19.901], [0.018, 7.69, 19.903], [-1.21, 3.997, 19.899], [3.721, 6.461, 19.904], [0.023, 1.53, 19.904], [-1.21, 10.154, 19.91], [-2.445, 6.463, 19.902], [2.484, 8.92, 19.899], [1.252, 5.231, 19.899]]}, "structure_relaxed_in_r2scan": {"lattice_angstrom": [[6.157, 6.157, 0.0], [-6.157, 6.157, 0.0], [1.857, -3.693, 36.718]], "species": ["Al", "Al", "Al", "Nb", "Al", "Al", "Nb", "Nb", "Nb", "Nb", "Al", "Al", "Al", "Al", "Al", "Al", "Al", "Al", "Al", "Al", "Si", "Si", "Si", "Si", "Si", "Si", "Si", "Si", "C", "C", "C", "C", "C", "C", "C", "C", "Si", "Si", "Si", "Si", "Si", "Si", "Si", "Si", "C", "C", "C", "C", "C", "C", "C", "C", "Si", "Si", "Si", "Si", "Si", "Si", "Si", "Si", "C", "C", "C", "C", "C", "C", "C", "C", "Si", "Si", "Si", "Si", "Si", "Si", "Si", "Si", "C", "C", "C", "C", "C", "C", "C", "C", "Si", "Si", "Si", "Si", "Si", "Si", "Si", "Si", "C", "C", "C", "C", "C", "C", "C", "C", "Si", "Si", "Si", "Si", "Si", "Si", "Si", "Si", "C", "C", "C", "C", "C", "C", "C", "C", "Si", "Si", "Si", "Si", "Si", "Si", "Si", "Si", "C", "C", "C", "C", "C", "C", "C", "C", "Si", "Si", "Si", "Si", "Si", "Si", "Si", "Si", "C", "C", "C", "C", "C", "C", "C", "C", "Si", "Si", "Si", "Si", "Si", "Si", "Si", "Si", "C", "C", "C", "C", "C", "C", "C", "C", "Si", "Si", "Si", "Si", "Si", "Si", "Si", "Si", "Al", "Al", "Al", "Al", "Al", "Al", "Al", "Al", "Al", "Al", "Nb", "Nb", "Nb", "Nb", "Al", "Al", "Nb", "Al", "Al", "Al", "Al", "Al", "Al", "Al", "Al", "Al", "Al", "Al", "Al", "Al", "Nb", "Nb", "Nb", "Nb", "Nb", "Al", "Al", "Al", "Al", "Al", "Al", "Al", "Al", "Al", "Al", "Al", "Al", "Al", "Al", "Al"], "cartesian_positions_angstrom": [[-1.209, 7.09, -14.621], [1.207, 2.147, -14.622], [-0.001, 10.776, -14.633], [-0.0, 4.617, -14.706], [-2.438, 3.377, -14.583], [2.436, 5.86, -14.584], [4.931, 7.056, -14.608], [1.224, 8.337, -14.607], [-3.67, 5.866, -14.614], [-2.488, 9.529, -14.615], [1.778, 4.022, -12.618], [-1.779, 5.215, -12.617], [1.914, 10.223, -12.59], [4.242, 5.171, -12.59], [-3.079, 7.696, -12.478], [-0.616, 8.89, -12.568], [-5.544, 6.505, -12.567], [3.079, 7.695, -12.441], [-0.612, 2.743, -12.547], [0.609, 6.495, -12.545], [-4.625, 7.626, -10.399], [-1.532, 7.766, -10.4], [1.548, 7.597, -10.345], [4.609, 7.794, -10.345], [1.193, 10.729, -10.29], [-1.192, 10.819, -10.29], [-1.201, 4.662, -10.292], [1.201, 4.572, -10.292], [-1.499, 6.229, -9.272], [1.499, 3.005, -9.271], [1.507, 9.164, -9.256], [4.649, 6.227, -9.256], [-4.591, 6.131, -9.253], [-1.566, 9.26, -9.254], [1.568, 6.11, -9.227], [-1.568, 3.125, -9.227], [-3.056, 6.16, -8.192], [3.056, 3.075, -8.192], [3.101, 6.151, -8.174], [3.055, 9.24, -8.174], [-0.02, 9.208, -8.153], [0.02, 0.026, -8.153], [0.018, 6.176, -8.148], [-0.018, 3.057, -8.148], [0.001, 10.774, -7.092], [-3.078, 7.696, -7.089], [-0.0, 4.617, -7.084], [3.078, 7.695, -7.081], [-3.081, 4.624, -7.09], [3.08, 4.61, -7.088], [-0.002, 7.694, -7.051], [0.003, 1.54, -7.051], [-4.617, 4.624, -5.994], [-1.539, 10.769, -5.995], [-1.542, 4.614, -5.993], [1.541, 4.62, -5.993], [-1.546, 7.693, -5.984], [-4.61, 7.699, -5.984], [4.614, 7.694, -5.984], [1.543, 7.698, -5.983], [-1.541, 3.078, -4.899], [-1.543, 6.152, -4.9], [-4.617, 6.158, -4.899], [1.544, 3.082, -4.899], [1.541, 6.156, -4.899], [1.543, 9.24, -4.9], [-1.54, 9.235, -4.899], [4.614, 6.153, -4.901], [0.0, 0.0, -3.81], [0.0, 3.079, -3.81], [-3.079, 3.079, -3.81], [-3.079, 6.157, -3.81], [3.079, 3.079, -3.81], [3.079, 6.157, -3.81], [0.0, 6.157, -3.81], [0.0, 9.236, -3.81], [0.0, 1.539, -2.721], [0.0, 4.618, -2.721], [-3.079, 4.618, -2.721], [-3.079, 7.696, -2.721], [3.079, 4.618, -2.721], [3.079, 7.696, -2.721], [0.0, 7.696, -2.721], [0.0, 10.775, -2.721], [1.539, 10.775, -1.633], [1.539, 1.539, -1.633], [4.618, 7.696, -1.633], [-1.539, 4.618, -1.633], [-1.539, 7.696, -1.633], [4.618, 4.618, -1.633], [1.539, 4.618, -1.633], [1.539, 7.696, -1.633], [-4.618, 6.157, -0.544], [1.539, 3.079, -0.544], [-1.539, 3.079, -0.544], [-1.539, 6.157, -0.544], [-1.539, 9.236, -0.544], [4.618, 6.157, -0.544], [1.539, 6.157, -0.544], [1.539, 9.236, -0.544], [-3.079, 3.079, 0.544], [-3.079, 6.157, 0.544], [0.0, 0.0, 0.544], [0.0, 3.079, 0.544], [0.0, 6.157, 0.544], [0.0, 9.236, 0.544], [3.079, 3.079, 0.544], [3.079, 6.157, 0.544], [-3.079, 4.618, 1.633], [-3.079, 7.696, 1.633], [0.0, 1.539, 1.633], [0.0, 4.618, 1.633], [0.0, 7.696, 1.633], [0.0, 10.775, 1.633], [3.079, 4.618, 1.633], [3.079, 7.696, 1.633], [4.618, 7.696, 2.721], [-1.539, 4.618, 2.721], [-4.618, 4.618, 2.721], [1.539, 1.539, 2.721], [1.539, 4.618, 2.721], [1.539, 7.696, 2.721], [-1.539, 7.696, 2.721], [4.618, 4.618, 2.721], [-1.539, 3.079, 3.81], [-1.539, 6.157, 3.81], [-4.618, 6.157, 3.81], [1.539, 3.079, 3.81], [1.539, 6.157, 3.81], [1.539, 9.236, 3.81], [-1.539, 9.236, 3.81], [4.618, 6.157, 3.81], [-0.001, 0.006, 4.896], [0.001, 3.073, 4.896], [-3.074, 3.079, 4.904], [-3.083, 6.158, 4.905], [3.08, 3.078, 4.903], [3.077, 6.157, 4.903], [-0.001, 6.162, 4.894], [0.001, 9.232, 4.894], [-0.001, 10.776, 5.962], [0.002, 4.617, 5.962], [3.085, 7.698, 5.998], [-3.085, 7.696, 6.0], [0.001, 7.697, 5.992], [3.08, 4.617, 5.996], [-0.001, 1.539, 5.998], [-3.079, 4.619, 6.003], [1.519, 4.638, 7.059], [-1.517, 10.757, 7.06], [1.512, 10.797, 7.065], [-1.512, 4.598, 7.063], [1.545, 7.72, 7.085], [-1.544, 7.673, 7.085], [1.534, 1.562, 7.101], [4.622, 7.675, 7.101], [1.586, 6.186, 8.139], [-1.586, 9.207, 8.138], [-4.592, 6.186, 8.165], [1.469, 9.268, 8.167], [-1.565, 3.052, 8.164], [-1.47, 6.126, 8.166], [1.47, 3.12, 8.181], [4.689, 6.119, 8.183], [3.123, 5.819, 9.204], [3.035, 3.417, 9.204], [-3.033, 5.81, 9.202], [-3.124, 3.424, 9.2], [-0.098, 9.226, 9.255], [0.098, 6.164, 9.256], [-0.069, 3.086, 9.307], [0.07, -0.005, 9.31], [-1.191, 10.165, 11.456], [0.006, 7.696, 11.352], [1.212, 5.229, 11.46], [-1.182, 4.008, 11.477], [-4.955, 5.236, 11.479], [0.007, 1.543, 11.39], [-2.517, 6.535, 11.501], [2.535, 8.861, 11.501], [3.684, 6.396, 11.529], [2.491, 2.841, 11.529], [-1.823, 2.131, 13.526], [-4.317, 7.107, 13.526], [0.65, 9.552, 13.518], [-0.631, 5.845, 13.521], [-1.828, 8.339, 13.494], [1.846, 7.056, 13.496], [3.089, 4.619, 13.619], [-3.069, 4.619, 13.542], [0.616, 3.412, 13.531], [5.559, 5.827, 13.537], [-2.454, 6.466, 15.676], [2.473, 8.931, 15.677], [1.243, 5.23, 15.69], [0.008, 1.542, 15.685], [-1.225, 10.164, 15.69], [-4.919, 5.234, 15.682], [0.01, 7.699, 15.674], [-1.221, 4.004, 15.683], [3.704, 6.463, 15.691], [2.471, 2.774, 15.691], [0.619, 3.386, 17.815], [5.548, 5.853, 17.823], [-1.832, 8.31, 17.815], [-3.065, 4.616, 17.805], [1.854, 7.088, 17.818], [-4.3, 7.082, 17.813], [0.625, 9.55, 17.814], [-0.605, 5.849, 17.813], [-1.84, 2.155, 17.815], [3.084, 4.618, 17.82], [2.468, 2.769, 19.941], [-4.915, 5.237, 19.941], [0.009, 7.697, 19.952], [-1.222, 4.004, 19.944], [3.704, 6.469, 19.954], [0.012, 1.542, 19.939], [-1.223, 10.16, 19.955], [-2.456, 6.464, 19.939], [2.47, 8.932, 19.948], [1.241, 5.234, 19.947]]}}], "notes_on_the_results": {"notes": ["the search could add or remove atoms at the chemical potentials given, as if from a reservoir, and the interface energy includes what that gained; had the two crystals been their only source, with pure elements left over, the same cells would give 3.09 J/m², or less if those elements reacted in turn"]}, "run_times": ["structure search with the learned potential PET-MAD (222 atoms): 971 s on 16 vCPUs (Intel Xeon).", "r²SCAN relaxation in our DFT code (222 atoms): 675 s on 16 vCPUs (AMD EPYC).", "r²SCAN single point in our DFT code (222 atoms): 721 s on 16 vCPUs (AMD EPYC)."]}